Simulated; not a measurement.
{"defect": "a vacancy of O", "passivant": "2 F", "place": "1.2 Å into the amorphous HfO₂ from interface 1, amorphous HfO₂ under amorphous SiO₂", "stack": "amorphous HfO₂ on amorphous SiO₂", "series": ["the passivants of one O vacancy (at O222, a vacancy of O) in a stack of amorphous HfO₂ on amorphous SiO₂, by the passivant", "2 F at the O vacancy of amorphous HfO₂ in a stack of amorphous HfO₂ on amorphous SiO₂, by its depth at interface 1, amorphous HfO₂ under amorphous SiO₂", "2 F, at the vacancy that O222 leaves in a stack of amorphous HfO₂ on amorphous SiO₂, and in stacks of the same bonding, by the share of Zr among Hf and Zr"], "model": "The clean cell has 225 atoms and is 11.0 × 11.0 Å in the plane. It repeats 12 Å of amorphous HfO₂ and 12 Å of amorphous SiO₂, with no vacuum. The periodic stack has 12 Å of amorphous HfO₂ and 12 Å of amorphous SiO₂, with two abrupt interfaces and no hydrogen. Both glasses were melted and quenched together, with walls to keep their cations from mixing, on the learned potential NEP89, and then annealed on the learned potential PET-MAD, while a restraint kept the layers from polarising along the normal. This one was chosen from 12 that r²SCAN relaxed, by their energies, gaps, built-in fields and odd coordinations. r²SCAN aged it by keeping whichever of 441 local disturbances lowered it, and relaxed its atoms and its period at a fixed area. It is one model of many possible local structures.", "method": "Plane-wave PAW DFT in our DFT code, with waves that fade out about a cutoff of 510 eV and end at 561, the one k-point (¼, ¼, ¼) and 0.01 eV of Gaussian smearing. The meta-GGA r²SCAN and the screened hybrid HSE06 each relaxed all the atoms, at a fixed lattice. The learned potential PET-MAD, which knows no charge, relaxed 34 starts of the bare defect and 58 with the passivant, and proposed their forms. Rough neutral single points, and then the relaxed states' orbitals, suggested which charges could be stable with the Fermi level between about -0.8 and 6.7 eV on HSE06's scale below. No charge past ±4 was tried, nor past ±2 in a cell that differs from the clean one only by an O atom or an added H. r²SCAN relaxed the likeliest forms, and any that were built by rule, with the charge +2, +1, 0 or −1 when bare and +2, +1 or 0 with the passivant. In each charge that the bare defect or the passivated one held, it also relaxed any new form among the lowest two that another learned potential found from those forms and 32 or more distortions. For the bare and the passivated defect that search had two rounds, whose starts and forms are counted together, repeats included. The second had more and other distortions, and handed up to twice as many forms to r²SCAN. HSE06 relaxed the lowest of them, and further starts. Each charge's lowest state was then solved again with a free spin and a search for lower electronic states. A charge counts only if it stays at the defect, and its periodic images are removed by this study's own solution of Komsa and Pasquarello's model for layered dielectrics. The single points are only of the charges that HSE06 holds. So small a cell can't show a shallow level. A layer's band edges are calculated apart, in the same functional on a k-mesh, and lined up by the potential at its inner atoms. They are the bulk material's, and lack a thin layer's confinement, though a monolayer's are those of the lone sheet. A crystal's have r²SCAN's shift from spin–orbit coupling, which nothing else has, and a glass's lie in the tails of its bands. No energy has vibrations or temperature.", "known_errors": "Against 10 measured activation energies of H₂'s reaction with dangling bonds and of the H's loss, with zero-point terms, HSE06 was 0.35 eV off on average (16% of their size). That missed our marks, but beat predicting no change between like cases. The others' mean misses were: HISS 0.36 eV (17%), r²SCAN 0.39 eV (18%). At the Si and Ge of a channel, its barriers counted from H₂ in the gas were on average 0.33 eV too low (21%), and its energies to free an H atom 0.48 eV too high (18%). Some of the measured barriers count from H₂ dissolved in the oxide, which could move that first error by 0.1 eV (6%) either way. Those are all in Si, SiGe, SiC or SiO₂, and no other material's, passivant's or step's energy was checked. r²SCAN's anharmonic X–H stretches were on average 2.6% from 12 measured ones, some of them on free surfaces. That failed our check, as it did no better between like cases than predicting no change. Against 10 measured levels of dangling bonds at Si and SiC under SiO₂, HSE06 was 0.58 eV off on average (28% of the gap). That failed our check, as it did no better between like cases than predicting no change. On Si its +1/0 levels were on average 0.31 eV too low (28%), and its 0/−1 levels 0.13 eV too high (12%). On SiC those of a C adatom over a second-layer C, which may not be the measured centre, were 2.01 eV too high (62%). Against 46 measured levels of main-group defects in bulk crystals, placed in the middle of such stacks' channels, HSE06 gave a value for 43, and was 0.13 eV off on average (7% of the gap). That missed our marks, but beat predicting no change between like cases. Against 24 measured levels of transition metals placed likewise, HSE06 was 0.18 eV off on average (13% of the gap). That passed our check. Against 9 measured levels in insulators, which are less surely assigned, HSE06 gave a value for 7, and was 0.54 eV off on average (8% of the insulator's calculated gap), mostly too low. That missed our marks, but beat predicting no change between like cases. Against 36 measured valence offsets at insulators, HSE06 was 0.73 eV off on average (36% of their size), mostly too low. That missed our marks, but beat predicting no change between like cases. HSE06's isotropic hyperfine couplings were a median of 22% from 9 measured ones. That missed our marks, but beat predicting no change between like cases. This stack's HSE06 barrier for holes from amorphous HfO₂ into amorphous SiO₂, as a mean over its interfaces, is 0.37 eV (36%) under the median of 2 laboratories' measurements. A 4×4 k-mesh moved r²SCAN's formation energies of seven defects by up to 0.03 eV (about 1%) in a stack on Si that is 12 Å wide, and a Si vacancy's by 0.18 eV (about 5%) in one of 11 Å. The search for forms had one round unless the method says two, and it can miss a lower one, above all in a glass. After one round, a harder search put some charge over 0.1 eV lower in r²SCAN in 18 of 70 random defects, by 0.55 eV on average (19% of those formation energies) and up to 1.3. After two, a third round did so in 8 of 50 others, by 0.47 eV on average (23% of those formation energies) and up to 1.0. A state with fewer than two unpaired electrons had our DFT code's light search for lower electronic states, and its standard one lowered none of 180 such states. In 139 defects, VASP's r²SCAN levels on the same structures differed by 0.02 eV on average (0.8% of the first layer's HSE06 gap). In 73 cases drawn at random, a wider search from another seed found a passivated form over 0.1 eV lower in r²SCAN for 21, by up to 3.44 eV (74% of its binding energy). In 69 cases, VASP's r²SCAN binding energy on the same structures differed by 0.03 eV on average (0.5%).", "notes": ["The lone interstitial: In HSE06's charge −1 it brings the new bonds Hf6–O79, Hf8–F226, Hf9–O100, Hf9–F226, Hf14–O50, Hf17–O163, Hf20–O80 and Hf39–O105. Charge +1 is lower in part of the gap, with holes in a new bond between two of the stack's anions beside the F. At the valence edge only the ion is used, since such a glass can trap holes in that way by itself.", "Bare: In r²SCAN charge +2 lies 0.79 eV lower, by its relaxation alone, once the defect has moved to a site nearby, which isn't counted here.", "Bare: No vacancy was annealed. An ionic glass can close up around an ionised one, so charge +2 may reach lower forms, which would raise its levels. In two bulk cells of amorphous IGZO, anneals gained 0.5 to 0.9 eV, though much of that may have been the glass's own ageing.", "With the passivant: In HSE06's charge 0 the stack has rebonded well beyond the defect, and an atom over 5 Å away has moved by over 1 Å. Its energy and levels include that rearrangement.", "With the passivant: Other charges were tried only in r²SCAN, which gave none that HSE06 took up. This cell can't show a shallow level."], "conventions": "Edges, levels and orbitals count from each functional's own valence edge of amorphous HfO₂, where that layer comes nearest to the bare defect, though a lone interstitial inside that layer counts from the edge at its own place. A built-in field makes that edge vary with depth, which moves any energy that changes the charge. A binding energy is what it takes to remove the passivant, and a reaction energy is negative where passivation gives energy off. An energy at an edge or at mid-gap has the Fermi level there in amorphous HfO₂, and each defect in its lowest held charge. Atoms keep their numbers in the clean stack, added ones follow those, and z runs across the layers. Each near atom is at its periodic image nearest the defect, so a bond may cross the cell's edge. An IAO charge is an atom's charge in our DFT code's intrinsic atomic orbitals.", "band_edges_eV": {"HSE06": {"amorphous HfO₂": {"valence": 0.0, "conduction": 5.55}, "amorphous SiO₂": {"valence": -0.81, "conduction": 6.66}}, "HISS": {"amorphous HfO₂": {"valence": 0.0, "conduction": 6.36}, "amorphous SiO₂": {"valence": -0.92, "conduction": 7.62}}, "TASK": {"amorphous HfO₂": {"valence": 0.0, "conduction": 5.32}, "amorphous SiO₂": {"valence": -0.83, "conduction": 7.67}}, "r²SCAN": {"amorphous HfO₂": {"valence": 0.0, "conduction": 4.44}, "amorphous SiO₂": {"valence": -0.73, "conduction": 5.63}}}, "binding_energy_eV": {"against 2 free F atoms": {"with both in charge 0": {"HSE06": 11.89, "HISS": 12.25, "r²SCAN": 12.5}, "at the valence edge": {"HSE06": 4.21, "HISS": 3.46, "r²SCAN": 6.48}, "at mid-gap": {"HSE06": 9.77, "HISS": 9.81, "r²SCAN": 10.93}, "at the conduction edge": {"HSE06": 11.89, "HISS": 12.25, "r²SCAN": 12.5}}, "against 2 separate atoms of interstitial F, as found at one place 4.7 Å into the amorphous HfO₂": {"at the valence edge, with that as the fluoride ion": {"HSE06": 2.5, "r²SCAN": 2.62}, "at mid-gap, with that as the fluoride ion": {"HSE06": 2.5, "r²SCAN": 2.62}}}, "reaction_energy_at_mid-gap_eV": {"exchanging atoms with F₂ molecules": {"HSE06": -8.22, "HISS": -8.52, "r²SCAN": -9.22}, "from 2 HF, giving off H₂": {"HSE06": -2.41, "HISS": -2.44, "r²SCAN": -3.58}}, "effect on the gap of amorphous HfO₂": {"bare, it has a deep level in the gap; with the passivant, it is neutral across the gap": ["HSE06", "HISS", "r²SCAN"]}, "lowest_held_charges_as_the_Fermi_level_rises_through_that_gap": {"bare": {"HSE06": ["+2", "0"], "HISS": ["+2", "0"], "TASK": ["+2", "0"], "r²SCAN": ["+2", "0"]}, "passivated": {"HSE06": ["0"], "HISS": ["0"], "r²SCAN": ["0"]}}, "charge_transition_levels_eV": {"bare": {"+2/+1, which are never the lowest together in HSE06": {"HSE06": 3.97, "HISS": 4.49, "TASK": 3.62, "r²SCAN": 3.05}, "+2/0": {"HSE06": 3.84, "HISS": 4.39, "TASK": 3.49, "r²SCAN": 3.01}, "+1/0, which are never the lowest together in HSE06": {"HSE06": 3.7, "HISS": 4.3, "TASK": 3.35, "r²SCAN": 2.97}}, "passivated": "No deep level was found."}, "agreement_of_the_functionals": {"spread_of_the_binding_energy_at_mid-gap": "1.16 eV, or 12% of HSE06's binding energy", "all_give_the_reaction_with_the_elements_one_sign": true, "all_give_one_effect_on_the_gap": true}, "bare_at_mid-gap_in_HSE06": [{"charge": "+2", "net_spin_moment_mu_B": 0, "atoms": [{"atom": "Hf24", "bonds_angstrom": {"O72": 1.946, "O191": 2.018, "O162": 2.038, "O195": 2.071, "O80": 2.075}, "iao_charge": 1.65, "iao_charge_in_the_clean_stack": 1.61}, {"atom": "Hf40", "bonds_angstrom": {"O46": 1.954, "O207": 2.05, "O114": 2.058, "O198": 2.083, "O209": 2.088}, "iao_charge": 1.69, "iao_charge_in_the_clean_stack": 1.68}, {"atom": "Hf20", "bonds_angstrom": {"O50": 2.0, "O195": 2.068, "O91": 2.097, "O106": 2.138, "O69": 2.152, "O109": 2.165}, "iao_charge": 1.53, "iao_charge_in_the_clean_stack": 1.57}, {"atom": "Hf3", "bonds_angstrom": {"O78": 1.927, "O80": 1.997, "O120": 2.005, "O79": 2.024, "O109": 2.162}, "iao_charge": 1.51, "iao_charge_in_the_clean_stack": 1.56}, {"atom": "O114", "bonds_angstrom": {"Hf40": 2.058, "Hf36": 2.079, "Hf25": 2.21}, "bond_angles_degrees": [102.7, 106.7, 109.1], "iao_charge": -0.8, "iao_charge_in_the_clean_stack": -0.81}, {"atom": "Hf10", "bonds_angstrom": {"O179": 1.921, "O177": 2.014, "O215": 2.021, "O91": 2.035, "O195": 2.404}, "iao_charge": 1.62, "iao_charge_in_the_clean_stack": 1.6}, {"atom": "O220", "bonds_angstrom": {"Hf17": 2.006, "Hf8": 2.126, "Hf25": 2.14}, "bond_angles_degrees": [105.1, 120.3, 122.4], "iao_charge": -0.78, "iao_charge_in_the_clean_stack": -0.79}, {"atom": "Hf17", "bonds_angstrom": {"O194": 1.95, "O220": 2.006, "O219": 2.034, "O56": 2.055, "O211": 2.099}, "iao_charge": 1.57, "iao_charge_in_the_clean_stack": 1.56}], "distances_across_the_defect_angstrom": {"Hf24–Hf20": 3.66, "Hf24–Hf40": 4.73, "Hf40–Hf20": 4.83}, "new_bonds_angstrom": {"Hf14–O171": 2.52, "Hf40–O209": 2.09}, "broken_bonds_angstrom": {"Hf3–O114": 3.24, "Hf10–O220": 3.05, "Hf17–O78": 3.15, "Hf28–O89": 2.86, "Hf33–O195": 3.01, "Hf40–O50": 3.15}, "largest_move_of_a_host_atom_angstrom": {"within 5 Å": 1.16, "beyond": 0.82}, "included_correction_for_periodic_images_eV": 0.14}], "passivated_in_HSE06": [{"charge": "0", "net_spin_moment_mu_B": 0, "atoms": [{"atom": "F226", "bonds_angstrom": {"Hf20": 2.016, "Hf24": 2.107}, "bond_angles_degrees": [125.2], "iao_charge": -0.46}, {"atom": "F227", "bonds_angstrom": {"Hf40": 2.071, "Hf24": 2.243}, "bond_angles_degrees": [138.6], "iao_charge": -0.5}, {"atom": "Hf24", "bonds_angstrom": {"O72": 1.95, "O162": 2.022, "O80": 2.064, "O191": 2.087, "F226": 2.107, "F227": 2.243}, "iao_charge": 1.7, "iao_charge_in_the_clean_stack": 1.61}, {"atom": "Hf40", "bonds_angstrom": {"O46": 1.99, "O50": 2.022, "F227": 2.071, "O209": 2.151, "O207": 2.187, "O198": 2.208, "O114": 2.791}, "iao_charge": 1.69, "iao_charge_in_the_clean_stack": 1.68}, {"atom": "Hf20", "bonds_angstrom": {"F226": 2.016, "O106": 2.021, "O69": 2.028, "O195": 2.052, "O109": 2.129, "O91": 2.138}, "iao_charge": 1.55, "iao_charge_in_the_clean_stack": 1.57}, {"atom": "Hf9", "bonds_angstrom": {"O160": 2.057, "O184": 2.058, "O56": 2.067, "O163": 2.119, "O113": 2.237, "O100": 2.42}, "iao_charge": 1.63, "iao_charge_in_the_clean_stack": 1.58}, {"atom": "O204", "bonds_angstrom": {"Hf13": 2.047, "Hf12": 2.063, "Hf11": 2.167}, "bond_angles_degrees": [91.4, 132.4, 134.0], "iao_charge": -0.77, "iao_charge_in_the_clean_stack": -0.78}, {"atom": "Hf11", "bonds_angstrom": {"O181": 1.996, "O84": 2.029, "O163": 2.102, "O194": 2.156, "O204": 2.167, "O65": 2.286}, "iao_charge": 1.61, "iao_charge_in_the_clean_stack": 1.6}], "distances_across_the_defect_angstrom": {"Hf24–Hf20": 3.66, "Hf24–Hf40": 4.04, "Hf40–Hf20": 4.73}, "new_bonds_angstrom": {"Hf8–O71": 2.49, "Hf9–O100": 2.42, "Hf14–O50": 2.27, "Hf19–O76": 2.49, "Hf20–F226": 2.02, "Hf24–F226": 2.11, "Hf24–F227": 2.24, "Hf39–O105": 2.29, "Hf40–O209": 2.15, "Hf40–F227": 2.07, "O44–Si136": 1.93}, "broken_bonds_angstrom": {"Hf9–O204": 3.09, "Hf11–O69": 3.15, "Hf20–O50": 3.57, "Hf24–O195": 3.07, "Hf28–O89": 3.19, "Hf35–O43": 3.06}, "largest_move_of_a_host_atom_angstrom": {"within 5 Å": 0.89, "beyond": 1.0}, "included_correction_for_periodic_images_eV": 0.0, "near_atoms_angstrom": {"F226": [0.57, -0.01, -0.74], "F227": [-0.72, 0.11, 1.12], "Hf24": [0.03, -1.8, 0.22], "Hf40": [-1.64, 1.86, 0.51], "O114": [-2.36, -0.29, -1.12], "O50": [-0.62, 2.56, -1.08], "O72": [1.52, -1.96, 1.46], "O80": [-0.36, -2.26, -1.76], "Hf20": [1.57, 0.12, -2.49], "O162": [-1.75, -2.18, 1.11], "O195": [2.44, -1.54, -1.66], "O46": [-0.54, 2.66, 1.97], "O109": [-0.3, 0.0, -3.49], "O91": [3.22, 0.77, -1.29], "O207": [-3.19, 0.73, 1.55], "O49": [1.0, 1.01, 3.35], "Hf36": [-3.51, -1.02, 0.39], "O191": [0.18, -3.87, -0.01], "O198": [-3.16, 2.34, -1.01], "O69": [1.86, 2.06, -2.99], "Si125": [0.42, 2.53, 3.24], "Si154": [-2.31, -2.34, 2.65], "O197": [-1.14, -1.9, 3.63], "O209": [-3.02, 3.41, 1.08], "O106": [2.24, -0.82, -4.15], "O84": [0.73, 2.64, -5.68], "O100": [-5.08, 3.02, -2.45], "O163": [4.08, 2.98, -4.37], "O160": [-3.21, 4.43, -4.08], "Hf11": [2.74, 2.63, -5.95], "O194": [3.74, 0.74, -6.15], "O56": [-4.71, 1.57, -5.33], "Hf9": [-4.93, 3.55, -4.81], "O181": [2.32, 4.58, -6.02], "O65": [2.02, 1.71, -7.92], "O113": [-3.89, 3.39, -6.78], "O204": [4.39, 2.93, -7.32], "Hf12": [3.95, 1.18, -8.32], "O184": [-5.47, 5.23, -5.88], "Hf13": [-5.43, 4.54, -7.81]}}], "charges_tried_and_not_held_with_the_passivant": {"r²SCAN": {"+2": "the charge or a change of bonds went elsewhere in the stack", "+1": "a hole lay in the stack's own filled states, wholly or in part"}}, "run_times": ["r²SCAN relaxation in our DFT code, 50 runs (224 to 226 atoms): 109 to 2,212 s each on 16 vCPUs (AMD EPYC, AMD EPYC 9755, Intel Xeon, Intel Xeon 6975P-C, Intel Xeon Platinum 8488C).", "search of the defect's forms with the learned potential PET-MAD, 6 runs (224 to 226 atoms): 139 to 436 s each on 16 vCPUs (AMD EPYC, Intel Xeon).", "r²SCAN single point with a search for lower states in our DFT code, 8 runs (224 to 226 atoms): 203 to 686 s each on 16 vCPUs (AMD EPYC, Intel Xeon).", "r²SCAN rough single points on the proposed forms in our DFT code, 9 runs (224 to 226 atoms): 49 to 424 s each on 16 vCPUs (AMD EPYC, AMD EPYC 9755, Intel Xeon, Intel Xeon 6975P-C).", "relaxations with a learned potential, and not DFT, 14 runs (224 to 226 atoms): 7 to 19 s each on one shared H100.", "HSE06 relaxation in our DFT code, 6 runs (224 to 226 atoms): 633 to 1,974 s each on 16 vCPUs (AMD EPYC, Intel Xeon).", "HSE06 single point with a search for lower states in our DFT code (225 atoms): 48 s on one H200.", "HSE06 relaxation in our DFT code, 7 runs (224 to 226 atoms): 609 to 4,253 s each on 32 vCPUs (AMD EPYC, AMD EPYC 9755, Intel Xeon).", "HSE06 single point with a search for lower states in our DFT code, 4 runs (224 to 226 atoms): 1,057 to 2,502 s each on 32 vCPUs (AMD EPYC, AMD EPYC 9755, Intel Xeon).", "HISS single point with a search for lower states in our DFT code, 3 runs (224 atoms): 61 to 74 s each on one H100.", "HISS single point with a search for lower states in our DFT code (225 atoms): 75 s on one H200.", "TASK single point with a search for lower states in our DFT code, 3 runs (224 atoms): 15 to 24 s each on one H100.", "TASK single point with a search for lower states in our DFT code (225 atoms): 191 s on 16 vCPUs (AMD EPYC).", "r²SCAN relaxation in our DFT code (225 atoms): 14 s on one H100.", "HISS single point with a search for lower states in our DFT code (226 atoms): 1,418 s on 32 vCPUs (AMD EPYC).", "HSE06 single point with a search for lower states in our DFT code, 3 runs (226 atoms): 48 to 54 s each on one H100."]}